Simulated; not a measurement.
{"material": "amorphous Hf₂La₂O₇ on 4H-SiC", "family": "amorphous insulators on GaN and silicon carbide", "design": {"channel": "4H-SiC", "host": "Hf", "guest": "La", "share": 0.5, "nitrogen": 0}, "what": "one cell of amorphous Hf₂La₂O₇", "formula": "Hf18La18O63", "method": "Quenched from the melt with the learned potential PET-MAD, which also gave the vibrations, and relaxed with its cell in r²SCAN (our DFT code). The gap with vibrations is from one snapshot, so its difference from the gap at rest is noisy. A gap is at Γ. It passes over one filled level for every 20 anions, and up to as many empty ones that are spread over fewer than ten atoms. The optical permittivity is from r²SCAN in VASP.", "check_against_measurements": {"summary": "Barriers for holes were compared with 18 photoemission values from three groups, mostly of simple oxides on GaN. A change of insulator within one group's values was 0.63 eV off, against 1.03 eV for predicting no change, but among the metal oxides alone it was hardly better than predicting no change. Barriers for electrons failed the same check (1.6 eV off, no better than no change), and oxynitrides, the interface's own dipole and the other properties are unchecked.", "properties": {"barrier for holes": {"bar": "missed, with an error in a change of 0.63 eV, where 0.5 was allowed and predicting no change gives 1.03", "least_change_taken_as_resolved": "0.65 eV"}}, "failed": {"barrier for electrons": "an error in a change of 1.63 eV, against a bar of 0.50 and 1.60 for predicting no change"}}, "known_limit": "Against 12 measured cases on GaN and SiC, ten of this method's conduction edges were within about 0.8 eV, as often high as low. MgO's was about 3 eV too low, and that of an oxide of Al and Ti 1.5 eV too high. So a change in the barrier for electrons between insulators was no better than predicting none.", "caveats": ["By our own rule, a cell is partly crystallised if its cations' strongest Bragg peak is over half a perfect crystal's. Glassy ones have 0.15 to 0.4 of it, and some lie between.", "The hybrid's gaps of these glasses can miss those of real films by about 2 eV either way. Silica's is 9.9 eV against a measured 8.9 (Afanas'ev and Stesmans, 2000), and MgO's barriers on GaN are 2.3 eV for holes and 0.1 for electrons, against a measured 1.2 and 2.8 (Supardan and colleagues, 2019)."], "quench_ps": 14.4, "partly_crystallised": false, "density_g_cm3": 7.524, "optical_permittivity_zz": 4.188, "gap_ev": {"r2scan": 4.224, "hse06": 5.318, "dielectric_dependent_pbe0": 5.963, "dielectric_dependent_pbe0_with_vibrations": 5.901}, "cations": {"Hf": {"anions_around": 5.944, "median_bond_angstrom": 2.09}, "La": {"anions_around": 6.944, "median_bond_angstrom": 2.479}}, "largest_force_left_ev_angstrom": 0.029, "structure_from_learned_potential": {"lattice_angstrom": [[11.504, 0.0, 0.0], [0.0, 11.504, 0.0], [0.0, 0.0, 11.504]], "sites_fractional": [["Hf", 0.8514, 0.0319, 0.4571], ["O", 0.5623, 0.9127, 0.5816], ["O", 0.9967, 0.9769, 0.8663], ["La", 0.0258, 0.5944, 0.6529], ["Hf", 0.3334, 0.106, 0.4753], ["La", 0.7271, 0.8831, 0.6985], ["La", 0.0302, 0.8452, 0.253], ["Hf", 0.3531, 0.1269, 0.2181], ["O", 0.4987, 0.7809, 0.3901], ["O", 0.4312, 0.8973, 0.774], ["O", 0.9331, 0.5517, 0.8754], ["La", 0.6357, 0.2619, 0.7511], ["O", 0.7423, 0.0821, 0.7581], ["O", 0.2894, 0.9771, 0.5887], ["O", 0.6654, 0.4895, 0.7564], ["La", 0.7092, 0.5115, 0.5529], ["La", 0.9309, 0.1767, 0.1854], ["O", 0.045, 0.76, 0.0276], ["Hf", 0.5611, 0.5365, 0.0755], ["La", 0.0868, 0.9651, 0.6822], ["O", 0.2055, 0.1242, 0.3447], ["O", 0.9009, 0.9355, 0.5918], ["O", 0.2822, 0.9833, 0.1492], ["O", 0.2235, 0.4171, 0.3843], ["La", 0.3777, 0.8156, 0.2091], ["Hf", 0.1945, 0.6181, 0.3719], ["O", 0.0137, 0.9831, 0.1034], ["O", 0.5114, 0.1269, 0.1433], ["La", 0.6271, 0.2633, 0.3177], ["Hf", 0.7698, 0.6183, 0.8315], ["Hf", 0.1201, 0.2683, 0.4121], ["O", 0.3282, 0.6085, 0.2473], ["O", 0.2053, 0.7896, 0.3321], ["O", 0.06, 0.3122, 0.254], ["Hf", 0.6407, 0.0199, 0.0896], ["Hf", 0.7273, 0.7533, 0.2727], ["O", 0.8235, 0.3039, 0.3182], ["Hf", 0.8814, 0.1202, 0.8608], ["O", 0.5561, 0.4014, 0.4566], ["O", 0.8313, 0.6375, 0.6639], ["Hf", 0.9422, 0.2822, 0.6195], ["O", 0.2283, 0.2349, 0.5482], ["O", 0.6314, 0.9212, 0.2295], ["O", 0.8891, 0.6839, 0.2729], ["O", 0.0846, 0.5637, 0.2258], ["La", 0.3965, 0.3087, 0.9426], ["La", 0.9258, 0.477, 0.3346], ["O", 0.5254, 0.6014, 0.5915], ["O", 0.6877, 0.0896, 0.4324], ["O", 0.5775, 0.673, 0.1817], ["O", 0.9247, 0.0057, 0.3104], ["O", 0.8124, 0.8047, 0.1164], ["La", 0.1658, 0.0557, 0.9952], ["O", 0.4819, 0.1545, 0.8449], ["O", 0.146, 0.4611, 0.9669], ["La", 0.9247, 0.6083, 0.0818], ["Hf", 0.7375, 0.3482, 0.0375], ["O", 0.5897, 0.3563, 0.9452], ["O", 0.2725, 0.2207, 0.0929], ["O", 0.8168, 0.2887, 0.8775], ["O", 0.7779, 0.3188, 0.6094], ["O", 0.0447, 0.625, 0.4626], ["O", 0.8313, 0.7821, 0.8647], ["O", 0.7275, 0.5479, 0.9961], ["O", 0.0146, 0.2077, 0.9672], ["O", 0.9763, 0.163, 0.4845], ["La", 0.4968, 0.5796, 0.3626], ["O", 0.4457, 0.1642, 0.6016], ["Hf", 0.3898, 0.058, 0.7355], ["Hf", 0.5842, 0.9398, 0.4127], ["O", 0.331, 0.7806, 0.9996], ["Hf", 0.5003, 0.56, 0.7597], ["O", 0.6502, 0.4186, 0.1756], ["Hf", 0.4752, 0.7883, 0.8994], ["O", 0.4075, 0.2325, 0.3578], ["O", 0.7028, 0.6074, 0.3752], ["O", 0.4181, 0.4367, 0.0974], ["La", 0.2247, 0.4262, 0.1679], ["O", 0.2358, 0.0736, 0.8059], ["O", 0.4238, 0.4046, 0.7473], ["La", 0.3926, 0.78, 0.5891], ["O", 0.313, 0.605, 0.499], ["O", 0.9802, 0.1464, 0.7201], ["O", 0.7489, 0.8629, 0.4135], ["O", 0.4889, 0.6062, 0.935], ["O", 0.6161, 0.7225, 0.7938], ["O", 0.0107, 0.3903, 0.4995], ["O", 0.3646, 0.6773, 0.7676], ["Hf", 0.9086, 0.8785, 0.9906], ["O", 0.7319, 0.1921, 0.1167], ["O", 0.907, 0.3988, 0.0712], ["Hf", 0.0014, 0.381, 0.9109], ["O", 0.1194, 0.7578, 0.7354], ["O", 0.0213, 0.3892, 0.7366], ["La", 0.195, 0.6757, 0.9024], ["O", 0.4231, 0.0036, 0.3558], ["O", 0.5574, 0.9069, 0.993], ["La", 0.3678, 0.3845, 0.5405], ["O", 0.7958, 0.0189, 0.9886]]}, "structure_after_r2scan": {"lattice_angstrom": [[10.984, -0.337, 0.028], [-0.337, 11.3, 0.796], [0.028, 0.796, 12.019]], "sites_fractional": [["Hf", 0.8658, 0.0853, 0.4559], ["O", 0.5884, 0.8191, 0.5773], ["O", 0.9932, 0.9867, 0.8568], ["La", 0.0017, 0.622, 0.6158], ["Hf", 0.3779, 0.1051, 0.4864], ["La", 0.7218, 0.8877, 0.7069], ["La", 0.9814, 0.8341, 0.2941], ["Hf", 0.346, 0.1251, 0.219], ["O", 0.514, 0.7202, 0.3765], ["O", 0.5161, 0.9199, 0.7905], ["O", 0.9453, 0.5666, 0.8489], ["La", 0.6422, 0.307, 0.6687], ["O", 0.8149, 0.1877, 0.6853], ["O", 0.3085, 0.9873, 0.6295], ["O", 0.6415, 0.5034, 0.7517], ["La", 0.6495, 0.6185, 0.5472], ["La", 0.9874, 0.1702, 0.1503], ["O", 0.0329, 0.7733, 0.0065], ["Hf", 0.5664, 0.505, 0.0779], ["La", 0.0934, 0.0193, 0.6665], ["O", 0.2358, 0.121, 0.3642], ["O", 0.8935, 0.9661, 0.5934], ["O", 0.2808, 0.9759, 0.17], ["O", 0.2652, 0.4199, 0.388], ["La", 0.3808, 0.7982, 0.2156], ["Hf", 0.1611, 0.5932, 0.3667], ["O", 0.0002, 0.9728, 0.1028], ["O", 0.5062, 0.1195, 0.1264], ["La", 0.6515, 0.2109, 0.279], ["Hf", 0.7668, 0.6184, 0.8259], ["Hf", 0.1514, 0.2682, 0.4134], ["O", 0.3069, 0.6034, 0.2471], ["O", 0.1809, 0.7707, 0.3194], ["O", 0.0906, 0.2938, 0.2572], ["Hf", 0.6414, 0.9997, 0.0825], ["Hf", 0.6913, 0.7311, 0.2551], ["O", 0.8195, 0.2565, 0.3938], ["Hf", 0.9018, 0.1469, 0.8415], ["O", 0.514, 0.418, 0.5335], ["O", 0.8074, 0.6956, 0.6659], ["Hf", 0.9609, 0.3129, 0.6133], ["O", 0.2654, 0.2217, 0.5514], ["O", 0.5918, 0.9125, 0.239], ["O", 0.8553, 0.6741, 0.2197], ["O", 0.0595, 0.5348, 0.237], ["La", 0.4011, 0.2526, 0.9402], ["La", 0.8691, 0.4703, 0.3613], ["O", 0.4437, 0.6019, 0.6307], ["O", 0.6864, 0.0455, 0.4301], ["O", 0.5654, 0.6443, 0.1661], ["O", 0.9412, 0.0338, 0.3261], ["O", 0.7637, 0.865, 0.1178], ["La", 0.1822, 0.9719, 0.999], ["O", 0.5317, 0.1841, 0.8153], ["O", 0.1467, 0.4909, 0.9634], ["La", 0.9336, 0.5865, 0.0782], ["Hf", 0.751, 0.3359, 0.0172], ["O", 0.5749, 0.3633, 0.9788], ["O", 0.2601, 0.224, 0.1031], ["O", 0.8299, 0.3145, 0.8661], ["O", 0.8289, 0.4345, 0.5765], ["O", 0.9883, 0.6429, 0.4236], ["O", 0.8169, 0.7789, 0.8808], ["O", 0.7393, 0.5337, 0.9877], ["O", 0.0284, 0.2162, 0.9464], ["O", 0.017, 0.1744, 0.5164], ["La", 0.4747, 0.4964, 0.3428], ["O", 0.5086, 0.1436, 0.5984], ["Hf", 0.4294, 0.0619, 0.7444], ["Hf", 0.5922, 0.8919, 0.416], ["O", 0.2955, 0.8037, 0.9779], ["Hf", 0.4744, 0.5616, 0.7932], ["O", 0.7041, 0.3981, 0.1746], ["Hf", 0.464, 0.7823, 0.9121], ["O", 0.4591, 0.1974, 0.3436], ["O", 0.687, 0.5636, 0.3661], ["O", 0.44, 0.4092, 0.1741], ["La", 0.2269, 0.4395, 0.1515], ["O", 0.2937, 0.0858, 0.8493], ["O", 0.3698, 0.41, 0.7959], ["La", 0.3354, 0.7768, 0.5875], ["O", 0.216, 0.6048, 0.5301], ["O", 0.0419, 0.1938, 0.7299], ["O", 0.7553, 0.8056, 0.3889], ["O", 0.4517, 0.59, 0.9665], ["O", 0.6036, 0.7061, 0.8235], ["O", 0.0541, 0.4042, 0.4786], ["O", 0.356, 0.7086, 0.7886], ["Hf", 0.888, 0.8868, 0.9859], ["O", 0.7574, 0.1692, 0.1076], ["O", 0.93, 0.3815, 0.0521], ["Hf", 0.0167, 0.3974, 0.8885], ["O", 0.1268, 0.7788, 0.6823], ["O", 0.0537, 0.4256, 0.7155], ["La", 0.1578, 0.6946, 0.8688], ["O", 0.4177, 0.9459, 0.4287], ["O", 0.5223, 0.8901, 0.0237], ["La", 0.3064, 0.422, 0.6043], ["O", 0.7726, 0.0281, 0.9351]]}, "run_times": ["r²SCAN and HSE06 on the channel's crystal in our DFT code (8 atoms): 8 s on 16 vCPUs (Intel Xeon).", "melt, quench and vibrations of the glass with PET-MAD, 6 runs (99 atoms): 818 to 2,254 s each on 4 vCPUs (AMD EPYC, Intel Xeon).", "r²SCAN relaxation of the glass in our DFT code, 6 runs (99 atoms): 129 to 934 s each on 16 vCPUs (AMD EPYC, Intel Xeon).", "levels of the glass in our DFT code, once with HSE06 and twice with dielectric-dependent PBE0, 6 runs (99 atoms): 466 to 1,230 s each on 16 vCPUs (AMD EPYC, Intel Xeon).", "melt and quench of the insulator on the channel with PET-MAD, 10 runs (268 atoms): 567 to 1,858 s each on 16 vCPUs (AMD EPYC, Intel Xeon).", "r²SCAN relaxation of the stack in our DFT code, 10 runs (364 atoms): 276 to 1,226 s each on 16 vCPUs (AMD EPYC, Intel Xeon)."]}